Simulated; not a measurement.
{"formula": "Cd3BeTe4", "space_group": "P-43m", "property": "relaxed structure and formation energy", "method": {"name": "r²SCAN+rVV10", "program": "dft", "known_error": "On compounds with a large volume per atom in our tests, it missed measured formation enthalpies by 0.06 eV per atom and volumes by 1.7% on average. Its competing phases and elements may have used any of our builds. Put on one zero, their energies agreed within 0.13 meV per atom in nine of ten, but about one magnetic run in fifty ended in another state."}, "notes": ["A learned potential took the relaxation's first steps, and DFT finished it. No distortion of lower symmetry was looked for, except any that an order of spins or orbitals brings, so the crystal may be unstable against one.", "The values with spin–orbit coupling rest on a further run, with no atom moved. All the others leave it out.", "The hull is built from a list of measured and predicted phases of these elements, in the same method. Most of those were relaxed by a learned potential and then loosely by DFT, which in a few left the potential's cell as it was.", "The formation energy is relative to hcp Cd, hcp Be and trigonal Te.", "Our list of phases has no other structure of this formula, so none was compared.", "The gap in r²SCAN+rVV10 is typically 20 to 30% too narrow, by our tests.", "With spin–orbit coupling a gap in r²SCAN+rVV10 is usually too narrow, so it needn't be nearer the real one than the gap without."], "values": {"formation_energy_eV_per_atom": -0.473, "energy_above_hull_meV_per_atom": 30, "cohesive_energy_eV_per_atom": 2.71, "band_gap_eV": 1.71, "gap_is_direct": true, "least_direct_gap_eV": 1.71, "density_g_per_cm3": 5.71, "volume_Å3_per_atom": 31.16, "magnetic_order": "none", "formation_energy_with_spin_orbit_eV_per_atom": -0.465, "band_gap_with_spin_orbit_eV": 1.45, "least_direct_gap_with_spin_orbit_eV": 1.45, "dimensions_of_bonding": 3, "is_polar": false, "nearest_neighbours_Å": {"Be–Te": 2.48, "Cd–Te": 2.82}, "neighbours": {"Cd": "4 Te at 2.82 Å [CdTe₄ tetrahedron, angles 105 to 119°]", "Be": "4 Te at 2.48 Å [BeTe₄ tetrahedron]", "Te": "1 Be at 2.48 Å and 3 Cd at 2.82 Å"}, "lowest_mixture_of_other_formulas": [{"formula": "CdTe", "space_group": "F-43m", "share_of_atoms": 0.75, "formation_energy_eV_per_atom": -0.517, "structure_is_from": "the Materials Project"}, {"formula": "BeTe", "space_group": "F-43m", "share_of_atoms": 0.25, "formation_energy_eV_per_atom": -0.461, "structure_is_from": "the Materials Project"}], "energy_above_that_mixture_meV_per_atom": 30}, "structure": {"cell": {"a": 6.294}, "sites": [["Cd", "3c", 0, 0.5, 0.5], ["Be", "1a", 0, 0, 0], ["Te", "4e", 0.2278, 0.2278, 0.2278]], "relaxed_in": "r²SCAN+rVV10", "before_relaxation": {"source": "a calculated one, made by putting other elements into a structure from the Materials Project or the Crystallography Open Database and relaxing it with the learned potential PET-OMat", "space_group": "P-43m", "cell": {"a": 6.377}, "sites": [["Cd", "3c", 0, 0.5, 0.5], ["Be", "1a", 0, 0, 0], ["Te", "4e", 0.2265, 0.2265, 0.2265]]}}, "notes_on_the_results": {"notes": ["Through its 4 Te, Cd shares corners with 8 Cd (Cd–Te–Cd 104°) and 4 Be. Through its 4 Te, Be shares corners with 12 Cd.", "No moments survive from a start with parallel spins.", "The band gap is direct, at Γ."]}, "run_times": {"relaxation_and_ground_state": ["r²SCAN+rVV10 single point, 3 runs (8 atoms): from 4 s (32 k-points) to 11 s (54 k-points, spin-polarised) on 4 vCPUs (AMD EPYC), summing to 25 s.", "r²SCAN+rVV10 relaxation (8 atoms, 54 k-points, 5 steps): 11 s on 4 vCPUs (AMD EPYC).", "r²SCAN+rVV10 single point with band energies, 2 runs (8 atoms, 54 k-points): 7 s (bands at 19 k-points) and 8 s (bands at 8 k-points) on 4 vCPUs (AMD EPYC).", "r²SCAN+rVV10+SOC single point with band energies (8 atoms, 32 k-points, bands at 8 k-points): 15 s on 4 vCPUs (AMD EPYC).", "r²SCAN+rVV10+SOC single point with band energies (8 atoms, 32 k-points, with a search for the band edges over many further k-points): 8 s on 16 vCPUs (AMD EPYC).", "Together these used 6.5 vCPU-minutes."]}}